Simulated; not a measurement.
{"formula": "AgZnPS4", "space_group": "Pna2_1", "property": "surface energy and band edges", "of": {"face": "(0 1 0)", "termination": "ZnS, with S at 0.31 Å beneath it as cut"}, "method": {"name": "r²SCAN on a slab, with HSE06 for the band edges that are marked so", "program": "dft", "known_error": "In our tests on ten faces, ionisation energies were on average 0.4 eV off in HSE06 and 0.8 in r²SCAN, and up to 1.1 and 1.7 too low (MgO), and seven faces' affinities 0.3 and 0.4 eV off on average, and up to 0.9 and 1.2; the surface energy is untested."}, "notes": ["The band edges are the crystal's own, and leave out the face's states in the gap.", "The cut parts a slightly buckled plane of atoms, and a face that ends in the whole plane can have very different values.", "The cut breaks 5.2 Ag–S (2.56 to 2.62 Å) and 5.2 Zn–S (2.32 to 2.36 Å) bonds per nm², for the two new faces together.", "The slab is bare and stoichiometric. A learned potential (PET-OMat) chose its cut and starting positions, from which r²SCAN relaxed it, with its middle held. A reconstruction may have been missed.", "The remaining notes are on the crystal's structure and ground state.", "r²SCAN puts Cu's and Ag's filled d levels too high, so such a compound's gap is typically 0.6 to 1.1 eV too narrow, and can close."], "caution": "Some of these results are doubtful; see the notes after them.", "values": {"surface_energy_J_per_m2": 0.42, "ionisation_energy_eV": 6.34, "electron_affinity_eV": 3.71, "ionisation_energy_hse06_eV": 6.82, "electron_affinity_hse06_eV": 3.42, "gap_at_face_eV": 2.34, "filled_surface_states_above_valence_top_eV": 0.3, "tensile_surface_stress_averaged_over_directions_N_per_m": 0.3, "outer_atoms_move_out_from_slab_middle_A": {"Zn": -0.99, "S": -0.47}}, "structure": {"cell": {"a": 12.589, "b": 7.609, "c": 6.117}, "sites": [["Ag", "4a", 0.0731, 0.2195, 0], ["Zn", "4a", 0.1589, 0.4846, 0.4966], ["P", "4a", 0.0952, 0.7314, 0.9945], ["S", "4a", 0.0624, 0.2326, 0.4133], ["S", "4a", 0.113, 0.7482, 0.3295], ["S", "4a", 0.168, 0.9465, 0.8549], ["S", "4a", 0.1696, 0.5099, 0.881]], "relaxed_in": "r²SCAN", "starting_structure": "a measured one from the Crystallography Open Database", "slab": {"atoms": 84, "thickness_A": 22.8, "surface_cell": {"a": 6.12, "b": 12.59, "gamma": 90.0}}}, "ground_state": {"method": "r²SCAN", "program": "dft", "energy_above_hull_meV_per_atom": 0, "magnetic_order": "none"}, "notes_on_the_results": {"notes": ["Relaxing forms new Zn–S bonds of 2.31 Å in place of severed ones.", "It moves S atoms by up to 2.6 Å, so the values are of a face that has rearranged, and may no longer end as it was cut.", "Another cut of this face, which the learned potential puts about as low or lower, wasn't calculated to the end or failed a check."]}, "run_times": {"this_property": ["The learned potential PET-OMat, first guess at the structure, which DFT may not use (28 atoms): 8 s on 4 vCPUs (AMD EPYC).", "The learned potential PET-OMat, screening and relaxations of candidate slabs, 4 runs: from 2.9 min (at most 128 atoms, 1 face) to 10 min (at most 128 atoms, 14 faces) on 16 vCPUs (AMD EPYC), summing to 20 min.", "r²SCAN relaxation in a fixed cell, 6 runs (cell with vacuum): from 23 s (28 atoms, 9 k-points, 6 steps) to 78 s (84 atoms, 6 k-points, 7 steps) on 16 vCPUs, summing to 4.6 min.", "r²SCAN single point, 7 runs: from 19 s (56 atoms, 2 k-points, cell with vacuum) to 44 s (28 atoms, 32 k-points) on 4 vCPUs, summing to 3.4 min.", "r²SCAN single point, 8 runs: from 16 s (56 atoms, 8 k-points, cell with vacuum) to 16 min (84 atoms, 45 k-points, cell with vacuum) on 16 vCPUs, summing to 21 min.", "r²SCAN single point with band energies, 3 runs (cell with vacuum): from 1.7 min (56 atoms, 12 k-points, bands at 20 k-points) to 2.3 min (84 atoms, 8 k-points, bands at 14 k-points) on 16 vCPUs (Intel Xeon), summing to 6.0 min.", "r²SCAN single point with band energies (28 atoms, 18 k-points, bands at 1 k-point): 16 s on 4 vCPUs (AMD EPYC).", "HSE06 single point with band energies (28 atoms, 18 k-points, bands at 5 k-points): 48 s on 32 vCPUs (AMD EPYC).", "HSE06 single point, 3 runs (cell with vacuum): from 32 s (28 atoms, 4 k-points) to 2.5 min (56 atoms, 2 k-points) on 16 vCPUs (Intel Xeon), summing to 4.1 min.", "Together these used 16 vCPU-hours.", "These runs were for 4 cuts of its faces together."]}}